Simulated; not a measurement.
{"title": "C (second layer) + Si (top layer) → C (top layer) + Si (second layer), on H-covered Si(001)-2×1", "sort": "direct exchange between the top two layers", "process": "epitaxy on Si from the vapour, or its doping, pretreatment or contamination", "equation": "C (second layer) + Si (top layer) → C (top layer) + Si (second layer)", "surface": "H-covered Si(001)-2×1: rows of dimers, eight to a cell. Each dangling bond bears H.", "series": [{"series": "direct exchange between the top two layers, as the cover changes (dopant: C; crystal: Si; face: (001)-2×1)", "what_changes": "the cover", "here": "H"}, {"series": "direct exchange between the top two layers, as the dopant changes (crystal: Si; face: (001)-2×1; cover: H)", "what_changes": "the dopant", "here": "C"}, {"series": "direct exchange between the top two layers, as the crystal changes (dopant: C; face: (001)-2×1; cover: H)", "what_changes": "the crystal", "here": "Si"}, {"series": "direct exchange between the top two layers, as the strain changes (dopant: C; crystal: Si; face: (001)-2×1; cover: H)", "what_changes": "the strain", "here": "none"}], "method": {"slab": "The slab has 7 atomic layers, and was built at the bulk's r²SCAN+rVV10 lattice constants. Its lowest two layers are held, as is the underside's ending of H. The top's reconstruction and cover were chosen, and weren't tested against others. For this record DFT relaxed all but the 64 held atoms of the slab's 160 (Si₁₁₁CH₄₈), in a periodic cell of 15.37 by 15.37 Å at 90° (2.36 nm²) that is 22.5 Å high.", "dft": "Plane-wave PAW DFT in our DFT code, with a cutoff of 510 eV (around which the plane waves fade out), the single k-point (0.25, 0.25), Gaussian smearing of 0.02 eV and a dipole correction. Structures were converged on r²SCAN+rVV10's own forces, to 0.03 eV/Å unless a doubt says otherwise, by our optimiser, in which a learned potential only chooses the next point. Each energy is then a single point with a search for lower electronic states, magnetic ones included. The values in HSE06-D3(BJ), rev-vdW-DF2 and RPBE are such single points on r²SCAN+rVV10's structures, and not those methods' own minima or saddles. RPBE has no dispersion term, so can put a state that dispersion binds, as it does a large adsorbed molecule, far too high.", "search": "Paths were searched with the potential PET-MAD (PET-MAD-S 1.6, learned from r²SCAN without spin), with D3(BJ) added. It relaxed 32 chains of images to 2 given ends, and found 27 paths, repeats included. 3 of the lowest paths were then tried in DFT. The record gives one that runs downhill from the gas if there is one, and otherwise the lowest, preferring those without side reactions. Each saddle has a negative curvature in DFT, and was followed down on both sides. A lower path, or another reaction altogether, may exist.", "clusters": "A value “on a cluster” is the slab's in HSE06-D3(BJ), plus the named method's less HSE06-D3(BJ)'s on CH30Si25, which is cut from each structure around the reacting atoms, with H on its 24 cut bonds. A gas is its own cluster. Those runs are our DFT code's, all-electron and scalar-relativistic, with the functionals in x2c-TZVPPall with added diffuse functions, and with no counterpoise correction. Whatever the cluster leaves out, such as most of a molecule's binding by dispersion, stays the hybrid's. As a test of the cut, the change from r²SCAN+rVV10 to HSE06-D3(BJ) in the reaction energy differs by 0.02 eV between cluster and slab, or 5% of that value.", "zero_point_terms": "They are harmonic, from the vibrations of 10 atoms at and around the reacting bonds, with all the others held. Each is for r²SCAN+rVV10's own states, and needn't suit a method whose value is between others.", "warnings": "The optimiser's points go through the program's interface for dynamics, which can warn of a trajectory's energy whenever the search jumps to an unrelated structure. A real change of electronic state at a given structure shows against its single point, and is then listed as a doubt."}, "known_errors": ["This sort of step hasn't been checked against measurements. Where 17 of our saddles' energies from the gas were set against experiments, mostly for small molecules on silicon and metals, r²SCAN+rVV10 was off by 0.38 eV on average (70% of their mean size), and too low in 16. On the same structures the error was 0.30 eV (55%) in rev-vdW-DF2, 0.28 eV (51%) in RPBE.", "In 94 random steps of this kind, a second search with two to four times the tries found a path more than 0.1 eV lower, or one with no barrier, in 6, where barriers averaged 1.0 eV. Six slower ones hadn't ended, and neither search can find a mechanism that wasn't among its routes.", "On our structures, mostly of non-metals, VASP's single points repeated 133 of r²SCAN+rVV10's barriers to 0.008 eV on average (1% of their mean size), and 159 reaction energies to 0.012 eV (1%). A finer k-mesh moved such values by under 0.01 eV on average (under 1%), and by 0.17 eV at most.", "Energies are electronic ones, extrapolated to no smearing, with no zero-point, thermal or entropy terms and no spin–orbit coupling. They hold for this slab and coverage, and the slab's size wasn't varied for this case."], "doubts": ["Some of these results are doubtful; see the notes after them."], "reacting_bonds": {"site_and_mechanism": "the two bonded atoms swap places directly, with no adatom or vacancy to help"}, "outcome": "5 saddles were found on the path.", "values": [{"quantity": "barrier", "definition": "The energy of saddle 2 less that of the surface before the step. It's the path's largest rise from a minimum to a later saddle.", "eV": {"r²SCAN+rVV10": 3.01, "HSE06-D3(BJ)": 2.94, "rev-vdW-DF2": 2.78, "RPBE": 2.8, "ωB97M-V on a cluster": null}, "agreement": "The slab's 3 methods with dispersion span 0.23 eV, or 8% of r²SCAN+rVV10's value.", "zero_point_term_to_add_eV": {"r²SCAN+rVV10": 0.0}}, {"quantity": "reverse barrier", "definition": "The energy of saddle 2 less that of the path's end. It's the largest such rise on the way back from the path's end.", "eV": {"r²SCAN+rVV10": 3.45, "HSE06-D3(BJ)": 3.44, "rev-vdW-DF2": 3.16, "RPBE": 3.26, "ωB97M-V on a cluster": null}, "agreement": "The slab's 3 methods with dispersion span 0.29 eV, or 8% of r²SCAN+rVV10's value.", "zero_point_term_to_add_eV": {"r²SCAN+rVV10": -0.08}}, {"quantity": "reaction energy", "definition": "The energy of the path's end less that of the surface before the step. It's negative where the step releases energy. The product is the minimum in which this path ends, and may not be the lowest.", "eV": {"r²SCAN+rVV10": -0.45, "HSE06-D3(BJ)": -0.5, "rev-vdW-DF2": -0.38, "RPBE": -0.46, "ωB97M-V on a cluster": -0.38}, "agreement": "The slab's 3 methods with dispersion agree on the sign, and span 0.12 eV, or 27% of r²SCAN+rVV10's value. RPBE, without dispersion, has the same sign as r²SCAN+rVV10.", "zero_point_term_to_add_eV": {"r²SCAN+rVV10": 0.09}}], "rate_constants": {"about": "log₁₀ of rates in s⁻¹ over one saddle at one site, by harmonic transition-state theory. Each takes its method's energies, and r²SCAN+rVV10's quantum vibrations of the atoms that the zero-point terms cover, with those under 50 cm⁻¹ raised to that. The spread is that of the methods with dispersion. It isn't the whole error, since tunnelling, other paths, anharmonic motion and the other atoms' entropy are left out. None is given where a barrier is too low for the theory, or from a molecule that the method binds by under 3kT. They haven't been checked against measurements, and aren't rates of growth or etching.", "tables": [{"of": "From the surface before the step over saddle 2.", "rates": [{"celsius": 400, "log10_per_second": {"r²SCAN+rVV10": -9.1, "HSE06-D3(BJ)": -8.6, "rev-vdW-DF2": -7.4, "RPBE": -7.5}, "spread_in_decades": 1.7}, {"celsius": 600, "log10_per_second": {"r²SCAN+rVV10": -3.8, "HSE06-D3(BJ)": -3.5, "rev-vdW-DF2": -2.6, "RPBE": -2.6}, "spread_in_decades": 1.2}, {"celsius": 800, "log10_per_second": {"r²SCAN+rVV10": -0.6, "HSE06-D3(BJ)": -0.3, "rev-vdW-DF2": 0.5, "RPBE": 0.4}, "spread_in_decades": 1.1}, {"celsius": 1000, "log10_per_second": {"r²SCAN+rVV10": 1.7, "HSE06-D3(BJ)": 1.9, "rev-vdW-DF2": 2.6, "RPBE": 2.5}, "spread_in_decades": 0.9}]}, {"of": "Backwards from the path's end over saddle 2.", "rates": [{"celsius": 400, "log10_per_second": {"r²SCAN+rVV10": -11.7, "HSE06-D3(BJ)": -11.6, "rev-vdW-DF2": -9.5, "RPBE": -10.2}, "spread_in_decades": 2.2}, {"celsius": 600, "log10_per_second": {"r²SCAN+rVV10": -5.8, "HSE06-D3(BJ)": -5.7, "rev-vdW-DF2": -4.1, "RPBE": -4.6}, "spread_in_decades": 1.7}, {"celsius": 800, "log10_per_second": {"r²SCAN+rVV10": -2.1, "HSE06-D3(BJ)": -2.0, "rev-vdW-DF2": -0.7, "RPBE": -1.2}, "spread_in_decades": 1.4}, {"celsius": 1000, "log10_per_second": {"r²SCAN+rVV10": 0.5, "HSE06-D3(BJ)": 0.5, "rev-vdW-DF2": 1.6, "RPBE": 1.2}, "spread_in_decades": 1.1}]}]}, "notes": ["HSE06-D3(BJ)'s values, and those on a cluster that build on them, are less sure, since the program warned of saddle 2, saddle 3 and saddle 5 (dispersion reference change, gap may close).", "rev-vdW-DF2's values are less sure, since the program warned of saddle 3 (cancelled moments).", "RPBE's values are less sure, since the program warned of saddle 3 (changed order).", "ωB97M-V on a cluster gave no energy for saddle 2, saddle 3, saddle 4 and saddle 5. The program warned that its cluster's electronic state or energy is doubtful."], "states": {"about": "All of these are r²SCAN+rVV10's, unless a key names another method. An atom's number is its place in the cell, and a bonded neighbour is any atom within about 1.3 times the sum of the covalent radii, which at a saddle can be a mere contact. Energies count from the surface before the step, with any arriving gas far away. An imaginary wavenumber is from DFT's curvature along a direction that the optimiser's model gave, so its size is a lower limit. Stiff vibrations are the harmonic ones above 1300 cm⁻¹, of the atoms around the reacting bonds alone. Bader's charges are left out where their basins were doubtful, and on a slab with covalent bonds between like atoms, where their signs can mislead. Löwdin's are on another scale, and are too positive by the electrons that their orbitals miss, as their mean shows. Atoms' moments are Hirshfeld's. A slab's gap and edges are those of the whole thin slab at its k-points, surface states and underside included, so they aren't the material's own. Those points omit Γ, so they can overstate even the slab's gap, and serve only to compare states. The dipole is the whole cell's, and is positive where its positive end is on top.", "in_order": [{"state": "the surface before the step", "is": "a minimum", "energy_eV": 0.0, "stiff_vibrations_per_cm": [2152, 2157, 2162], "bonded_neighbours_Å": {"C23": "Si39 1.96, Si7 1.97, Si11 1.97, Si38 2.01", "Si11": "H159 1.49, C23 1.97, Si27 2.40, Si12 2.43"}, "loewdin_charges_e": {"C23": -0.83, "Si11": 0.41, "mean of all atoms": 0.04}, "gap_eV": {"r²SCAN+rVV10": 1.84, "HSE06-D3(BJ)": 2.3}, "band_edges_from_the_vacuum_eV": {"r²SCAN+rVV10": {"highest_filled": -5.36, "lowest_empty": -3.52}, "HSE06-D3(BJ)": {"highest_filled": -5.61, "lowest_empty": -3.31}}, "dipole_e_Å": 0.21}, {"state": "the path's start", "is": "a minimum", "energy_eV": 0.0}, {"state": "saddle 1", "is": "a saddle", "energy_eV": 2.26, "imaginary_wavenumber_per_cm": 938, "stiff_vibrations_per_cm": [1884, 2146, 2154], "bonded_neighbours_Å": {"C23": "Si39 1.92, Si7 1.93, Si38 1.95", "Si11": "H159 1.54, Si27 2.35, Si12 2.39"}, "loewdin_charges_e": {"C23": -0.74, "Si11": 0.12, "mean of all atoms": 0.04}, "gap_eV": {"r²SCAN+rVV10": 1.31, "HSE06-D3(BJ)": 1.72}, "dipole_e_Å": 0.2, "other_bonds_since_the_reactants": "Si11–C23 parted"}, {"state": "intermediate 1", "is": "a minimum", "energy_eV": 1.6, "other_bonds_since_the_reactants": "C23–H159 formed, and Si11–C23 and Si11–H159 parted"}, {"state": "saddle 2", "is": "a saddle", "energy_eV": 3.01, "imaginary_wavenumber_per_cm": 444, "stiff_vibrations_per_cm": [2144, 2156, 2964], "bonded_neighbours_Å": {"C23": "H159 1.10, Si7 1.95, Si38 1.97, Si11 2.31", "Si11": "C23 2.31, Si27 2.39, Si12 2.40"}, "loewdin_charges_e": {"C23": -0.79, "Si11": -0.01, "mean of all atoms": 0.04}, "gap_eV": {"r²SCAN+rVV10": 1.02, "HSE06-D3(BJ)": 1.41}, "dipole_e_Å": 0.11, "other_bonds_since_the_reactants": "C23–H159 formed, and Si11–H159 and C23–Si39 parted"}, {"state": "intermediate 2", "is": "a minimum", "energy_eV": 0.96, "other_bonds_since_the_reactants": "Si11–Si39 and C23–H159 formed, and Si11–H159 and C23–Si39 parted"}, {"state": "saddle 3", "is": "a saddle", "energy_eV": 2.75, "imaginary_wavenumber_per_cm": 293, "stiff_vibrations_per_cm": [2129, 2147, 3102], "bonded_neighbours_Å": {"C23": "H159 1.09, Si11 1.84, Si7 1.86", "Si11": "C23 1.84, Si39 2.39, Si27 2.55, Si38 2.74, Si12 2.77"}, "loewdin_charges_e": {"C23": -0.69, "Si11": 0.34, "mean of all atoms": 0.04}, "moments_muB": {"cell": -2.0, "C23": -0.54, "Si12": -0.31, "Si38": -0.24}, "gap_eV": {"r²SCAN+rVV10": 0.52, "HSE06-D3(BJ)": 0.81}, "dipole_e_Å": 0.22, "other_bonds_since_the_reactants": "Si11–Si38, Si11–Si39 and C23–H159 formed, and Si11–H159, C23–Si38 and C23–Si39 parted"}, {"state": "intermediate 3", "is": "a minimum", "energy_eV": 2.32, "other_bonds_since_the_reactants": "Si11–Si38, Si11–Si39 and C23–H159 formed, and Si11–Si12, Si11–H159, C23–Si38 and C23–Si39 parted"}, {"state": "saddle 4", "is": "a saddle", "energy_eV": 2.45, "imaginary_wavenumber_per_cm": 160, "stiff_vibrations_per_cm": [2154, 2156, 3107], "bonded_neighbours_Å": {"C23": "H159 1.09, Si11 1.83, Si7 1.88", "Si11": "C23 1.83, Si39 2.40, Si38 2.44, Si27 2.60"}, "loewdin_charges_e": {"C23": -0.71, "Si11": 0.39, "mean of all atoms": 0.04}, "moments_muB": {"cell": 0.0, "Si12": -0.35, "C23": 0.35}, "gap_eV": {"r²SCAN+rVV10": 1.19, "HSE06-D3(BJ)": 1.54}, "dipole_e_Å": 0.26, "other_bonds_since_the_reactants": "Si11–Si38, Si11–Si39 and C23–H159 formed, and Si11–Si12, Si11–H159, C23–Si38 and C23–Si39 parted"}, {"state": "intermediate 4", "is": "a minimum", "energy_eV": 1.73, "other_bonds_since_the_reactants": "Si11–Si38, Si11–Si39, Si12–C23 and C23–H159 formed, and Si11–Si12, Si11–H159, C23–Si38 and C23–Si39 parted"}, {"state": "saddle 5", "is": "a saddle", "energy_eV": 2.77, "imaginary_wavenumber_per_cm": 347, "stiff_vibrations_per_cm": [2157, 2169, 3077], "bonded_neighbours_Å": {"C23": "H159 1.09, Si11 1.87, Si12 1.95, Si7 2.05", "Si11": "C23 1.87, Si39 2.31, Si38 2.39, Si7 2.51"}, "loewdin_charges_e": {"C23": -0.77, "Si11": 0.34, "mean of all atoms": 0.04}, "moments_muB": {"cell": 0.0, "Si27": -0.31, "Si11": 0.13, "Si19": 0.11}, "gap_eV": {"r²SCAN+rVV10": 0.39, "HSE06-D3(BJ)": 0.61}, "dipole_e_Å": 0.24, "other_bonds_since_the_reactants": "Si7–Si11, Si11–Si38, Si11–Si39, Si12–C23 and C23–H159 formed, and Si11–Si12, Si11–Si27, Si11–H159, C23–Si38 and C23–Si39 parted"}, {"state": "the path's end", "is": "a minimum", "energy_eV": -0.45, "stiff_vibrations_per_cm": [2148, 2158, 3009], "bonded_neighbours_Å": {"C23": "H159 1.10, Si11 1.96, Si27 1.96, Si12 1.98", "Si11": "C23 1.96, Si39 2.33, Si38 2.41, Si7 2.41"}, "loewdin_charges_e": {"C23": -0.81, "Si11": 0.32, "mean of all atoms": 0.04}, "gap_eV": {"r²SCAN+rVV10": 1.91, "HSE06-D3(BJ)": 2.37}, "dipole_e_Å": 0.26, "other_bonds_since_the_reactants": "Si7–Si11, Si11–Si38, Si11–Si39, Si12–C23, C23–Si27 and C23–H159 formed, and Si7–C23, Si11–Si12, Si11–Si27, Si11–H159, C23–Si38 and C23–Si39 parted"}]}, "structures": {"about": "Positions in Å of the reacting groups and the atoms that hold them, with the vacuum along +z. The slab is periodic in its plane, so two bonded atoms may be printed a cell apart. The minima and saddles are r²SCAN+rVV10's.", "the path's start": "Si7 8.26 4.19 14.61; Si11 8.26 7.34 14.61; Si12 10.66 7.61 14.90; C23 7.90 5.77 13.49; Si27 7.75 9.51 13.71; Si38 6.10 5.77 12.59; Si39 9.45 5.77 12.29; H159 7.60 7.14 15.94", "saddle 1": "Si7 8.23 4.10 14.59; Si11 8.37 7.77 15.05; Si12 10.76 7.69 14.96; C23 7.82 5.56 13.40; Si27 7.79 9.62 13.72; Si38 6.06 5.72 12.56; Si39 9.39 5.78 12.33; H159 7.58 6.46 14.84", "saddle 2": "Si7 8.24 4.00 14.68; Si11 8.37 7.43 14.83; Si12 10.76 7.67 14.89; C23 7.50 5.56 13.78; Si27 7.83 9.47 13.70; Si38 5.97 5.68 12.54; Si39 9.57 5.94 12.39; H159 6.87 5.81 14.65", "saddle 3": "Si7 8.45 3.78 15.25; Si11 8.12 6.75 13.88; Si12 10.60 7.57 14.79; C23 7.67 5.46 15.12; Si27 7.75 9.26 13.65; Si38 5.87 5.88 12.57; Si39 9.66 5.84 12.29; H159 6.90 5.68 15.87", "saddle 4": "Si7 8.67 3.91 15.34; Si11 7.83 6.61 13.72; Si12 10.89 7.47 15.00; C23 8.27 5.75 15.28; Si27 7.75 9.21 13.64; Si38 5.81 5.88 12.56; Si39 9.59 5.86 12.29; H159 7.96 6.16 16.24", "saddle 5": "Si7 8.82 4.32 15.21; Si11 7.92 6.02 13.59; Si12 10.58 7.24 15.03; C23 8.84 6.37 15.18; Si27 7.67 9.61 13.74; Si38 5.78 5.84 12.56; Si39 9.73 5.73 12.17; H159 8.25 6.72 16.03", "the path's end": "Si7 8.39 3.99 14.97; Si11 7.89 6.00 13.74; Si12 10.40 7.69 14.81; C23 8.44 7.69 14.58; Si27 7.89 9.37 13.74; Si38 5.81 5.81 12.55; Si39 9.62 5.76 12.20; H159 8.05 7.69 15.61"}, "notes_on_the_results": {"doubts": ["The total spin changes between intermediate 2 and saddle 3. The crossing between the spin states wasn't calculated, and may lie higher or slow the step.", "The total spin changes between saddle 3 and intermediate 3. The crossing between the spin states wasn't calculated, and may lie higher or slow the step.", "The single point of saddle 3 has a force of 0.41 eV/Å, where the run that made its structure had 0.01.", "The program warned of the electronic state or energy of saddle 3 (changed order)."]}, "run_times": ["r²SCAN+rVV10 relaxation in our DFT code, with the learned potential PET-MAD choosing the steps, 4 runs (160 atoms): 71 to 127 s each on 16 vCPUs (AMD EPYC).", "r²SCAN+rVV10 single point in our DFT code, with a search for lower electronic states, 26 runs (160 atoms): 72 to 707 s each on 16 vCPUs (AMD EPYC, Intel Xeon).", "search for the step's paths with the learned potential PET-MAD and D3(BJ) (160 atoms): 8,293 s on 16 vCPUs (AMD EPYC).", "r²SCAN+rVV10 search for saddles and their ends in our DFT code, with the learned potential PET-MAD choosing the steps, 2 runs (160 atoms): 3,114 to 8,665 s each on 16 vCPUs (AMD EPYC).", "rev-vdW-DF2 single point in our DFT code, with a search for lower electronic states (160 atoms): 107 s on 16 vCPUs (AMD EPYC).", "RPBE single point in our DFT code, with a search for lower electronic states (160 atoms): 76 s on 16 vCPUs (AMD EPYC).", "HSE06-D3(BJ) single point in our DFT code, with a search for lower electronic states (160 atoms): 23 s on one H200.", "rev-vdW-DF2 single points on 6 structures in our DFT code, with a search for lower electronic states (160 atoms): 816 s on 16 vCPUs (AMD EPYC).", "RPBE single points on 6 structures in our DFT code, with a search for lower electronic states (160 atoms): 1,178 s on 16 vCPUs (Intel Xeon).", "HSE06-D3(BJ) single points on 6 structures in our DFT code, with a search for lower electronic states (160 atoms): 142 s on one H200.", "r²SCAN+rVV10 force constants by finite differences in our DFT code, 7 runs (160 atoms): 765 to 4,765 s each on 16 vCPUs (AMD EPYC, Intel Xeon).", "single points of a molecule or a capped cluster in HSE06-D3(BJ), ωB97M-V, r²SCAN+rVV10, in a triple-zeta basis, in our DFT code, 4 runs (56 atoms): 122 to 171 s each on 16 vCPUs (AMD EPYC)."]}